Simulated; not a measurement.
{"property": "adsorption energy", "adsorbate": "Hhfac", "adsorbate_name": "hexafluoroacetylacetone (enol)", "adsorbate_formula": "C5H2F6O2", "surface": "dried amorphous SiO₂, with strained, exposed Si and 1.4 free OH per nm²", "series": ["Adsorption of the β-diketones on dried amorphous SiO₂, with strained, exposed Si and 1.4 free OH per nm², changing the end groups", "Adsorption of Hhfac on amorphous SiO₂, changing how the surface is ended"], "definition": "The energy of the slab with one adsorbate, less those of the relaxed clean slab and the free adsorbate, so that a negative one means binding. It has no zero-point, thermal or spin–orbit term.", "method": "Plane-wave PAW DFT, with a dipole correction and Gaussian smearing of 0.01 eV, extrapolated to none. r²SCAN+rVV10 relaxed the slabs at a cutoff of 570 eV with the Γ point. rev-vdW-DF2, RPBE-D3, HSE06-D3 and ωB97M-V are self-consistent single points on those structures, at 510 eV (570 for ωB97M-V). D3 is the dftd3 library's, with zero damping for RPBE and Becke–Johnson damping for HSE06. The free adsorbate is in a box, at Γ, relaxed from a conformer that the learned potential OrbMol chose. The DFT code's cutoffs are the middle of a smooth edge, and its single points have its search for lower electronic states. The slab's runs have no spin, and that with the adsorbate was tested for a magnetic state.", "slab": "The slab was cut from a glass that the learned potential PET-MAD-S 1.6 quenched from the melt, and that r²SCAN+rVV10 relaxed to zero stress. Its lower part is held, and the cut bonds there are capped with H or OH. That potential chose which silanols to condense, and annealed the top, and r²SCAN+rVV10 then chose among several forms. Its cell has 58 O, 29 Si and 8 H, and one adsorbate on one side, which is 0.69 per nm².", "search": "The learned potential PET-MAD with D3 and another learned potential proposed poses from 240 starts and 48 further moves. DFT took a few steps in 13 trials, and went on to relax 7. The search was for the whole molecule, and didn't look for its reactions, whose products may lie much lower. Starts were put in contact, so a barrier may lie between the gas and a structure here.", "known_errors": "Against 14 measured energies of small molecules on hydroxylated silica, r²SCAN+rVV10 failed our check. It missed them by 0.51 eV on average (95% of their mean), mostly binding too strongly, and changes between like cases by 0.30 eV (326%). The other methods' errors in the energies were 83% in rev-vdW-DF2, 78% in RPBE-D3, 101% in HSE06-D3 and 93% in ωB97M-V. All but one of those cases set a powder against the best site of a small patch of glass, which has deep hollows and strained Si. They leave out additions across a Si–O bond, by a rule made after the first results. On quartz, the one crystal, r²SCAN+rVV10's error was 5%. None of those adsorbates had F. In 76 adsorptions of molecules on silicon and, less often, its oxide and nitride, mostly weak ones, the mean differences from our values corrected to CCSD(T) were 8% (0.05 eV) for r²SCAN+rVV10, 10% for rev-vdW-DF2, 12% for ωB97M-V, 15% for RPBE-D3 and 17% for HSE06-D3. In 70 random cases, two searches that were at least as thorough as this one differed by over 0.05 eV in five (by up to 1.2 eV, or about 50%), and in a sixth only one of them found a minimum with the molecule whole. So a lower structure is missed in a few per cent or more. In 25 cases, 1.3 to 2 times the area moved the energy by 0.02 eV on average (1%), and 0.19 at most. In 27 cases on nine crystalline faces, a slab half as thick again moved it by 0.01 eV on average (1%) and 0.08 at most, but on rutile TiO₂(110) the thickness moved it by up to 0.3 eV (12%). ", "notes": ["This is one patch of 1.5 nm² of one glass, whose sites differ from each other and from other patches'. It has strained small rings, and hollows about 5 Å deep. Its two silanols are a vicinal pair, with no hydrogen bond. One top Si is strongly flattened, and may be unusually reactive.", "The energies here count from a higher, metastable form."], "lower_product_from_another_start": {"about": "So in r²SCAN+rVV10 the whole adsorbate is at best metastable. The barrier to this wasn't calculated and may be high, and other products may lie lower.", "binding": "It is split into C5HF6O2 (bonded to the surface's Si) and H (bonded to the surface's O). Within the adsorbate 1 O–H bond opened. Within the slab 1 Si–O bond opened."}, "in_r²SCAN+rVV10": {"geometry": {"about": "A bond here is a distance within 0.4 Å of the sum of two covalent radii, or 0.3 Å with H.", "binding": "No atom of it is within bonding distance of the surface. It accepts 1 hydrogen bond.", "hydrogen_bonds_ang": [{"surface O–H···O": 1.99}], "height_of_its_lowest_O_over_the_outermost_O_ang": -1.37, "its_most_changed_bonds_free_and_adsorbed_ang": {"C–F": [[1.324, 1.341], [1.345, 1.333], [1.337, 1.348], [1.338, 1.333]], "O–H": [[1.011, 0.999]]}, "largest_move_in_the_slab_but_for_H_ang": {"O": 0.25}, "shortest_distance_to_its_periodic_images_ang": 5.64}, "parts_of_the_energy_eV": {"straining_the_slab": 0.03, "straining_the_adsorbate": 0.03, "between_its_periodic_images_without_the_slab": 0.0, "joining_the_two_in_those_shapes": -0.99}, "rVV10's_term_within_the_whole_eV": -0.56, "bader_charges_e": {"net_on_the_adsorbate's_atoms": -0.01, "at_its_closest_bonds_before_and_after": {"surface H (which had bonds to 1 O)": [0.61, 0.63], "adsorbate O (which had bonds to 1 C)": [-1.15, -1.17]}}, "dipole_of_the_free_adsorbate_debye": 0.79, "shift_of_the_vacuum_level_on_adsorption_eV": -0.12, "other_relaxed_structures": [{"binding": "No atom of it is within bonding distance of the surface. It accepts 1 hydrogen bond.", "energy_from_the_same_zero_eV": -0.87}, {"binding": "No atom of it is within bonding distance of the surface. It accepts 1 hydrogen bond. Within the slab 1 Si–O bond formed.", "energy_from_the_same_zero_eV": -0.82}], "structure": {"about": "In Å, from the slab's nearest atom, with z along the outward normal.", "cell_ang": [[12.048, 0.0, 0.0], [-0.184, 12.041, 0.0], [0.0, 0.0, 31.0]], "adsorbate": ["O -1.65 -1.01 -0.46", "C -2.40 -0.98 0.52", "C -3.26 -2.03 0.92", "C -3.27 -3.18 0.20", "O -2.54 -3.40 -0.86", "C -4.16 -4.35 0.57", "F -5.22 -4.42 -0.27", "F -4.65 -4.21 1.81", "F -3.50 -5.50 0.50", "C -2.37 0.27 1.43", "F -3.61 0.68 1.72", "F -1.76 -0.03 2.59", "F -1.70 1.27 0.86", "H -3.92 -1.91 1.77", "H -2.03 -2.56 -1.04"], "nearest_atoms_of_the_slab": ["H 0.00 0.00 0.00", "O -6.36 -1.63 0.70", "H -6.82 -2.46 0.81", "O 0.91 -0.07 0.32", "O -4.38 -4.93 -2.99", "O -4.01 2.71 -0.34", "O -4.68 -2.23 -2.52", "O -3.45 -7.26 -1.95", "O -0.20 -5.29 -0.18", "O -1.43 -7.73 -0.33", "Si -5.27 1.71 -0.77", "O -6.37 0.91 0.19", "O 0.74 -3.91 -2.00", "O -4.52 0.43 -1.48", "Si -2.85 3.58 -1.17", "Si -5.10 -3.54 -3.43", "O -2.15 2.52 -2.18", "O -2.38 0.25 -3.52", "O -0.01 0.99 -2.67", "Si 1.80 -1.16 -0.45", "O -6.71 -3.70 -3.30", "O 1.36 -2.68 0.08", "Si 1.07 -4.22 -0.43", "O -8.30 -5.27 -1.86", "Si -4.44 -6.57 -3.03", "O -5.97 -7.00 -2.69", "O 1.61 -1.00 -2.07", "Si -1.42 1.55 -3.23"]}}, "orbital_levels_from_the_vacuum_eV": {"about": "A thin slab's edges differ from a thick crystal's, and may be those of either face. An empty level within 1.2 eV of the vacuum is left out.", "r²SCAN+rVV10": {"clean_slab_over_the_whole_zone": {"highest_filled": -8.0, "lowest_empty": -2.19}, "free_adsorbate": {"highest_filled": -7.6, "lowest_empty": -3.84}, "with_the_adsorbate_on_the_mesh": {"highest_filled": -7.62, "lowest_empty": -4.04, "shares_of_those_on_the_adsorbate": [0.93, 0.98]}}, "HSE06": {"clean_slab_over_the_whole_zone": {"highest_filled": -8.93, "lowest_empty": -2.01}, "free_adsorbate": {"highest_filled": -8.16, "lowest_empty": -3.49}, "with_the_adsorbate_on_the_mesh": {"highest_filled": -8.16, "lowest_empty": -3.65, "shares_of_those_on_the_adsorbate": [0.95, 0.98]}}}, "runs_below": "They are those on the slab with its adsorbate, and any that ran out of memory. The references' had like inputs, and are left out with their warnings. The first steps were stopped after six on purpose, which the DFT code can call a failure.", "run_times": ["relaxations with a learned potential, and not DFT (110 atoms): 35 s on one shared H100.", "search for poses with the learned potential PET-MAD-S 1.6.0 and D3 (110 atoms): 1,392 s on 16 vCPUs (Intel Xeon).", "r²SCAN+rVV10 first steps from several poses in the DFT code, 4 runs (110 atoms): 211 to 624 s each on 8 vCPUs (AMD EPYC, Intel Xeon).", "r²SCAN+rVV10 relaxation, 7 runs (110 atoms): 150 to 495 s each on 8 vCPUs (AMD EPYC, Intel Xeon).", "r²SCAN+rVV10 single point, 4 runs (110 atoms): 121 to 267 s each on 8 vCPUs (AMD EPYC, Intel Xeon).", "rev-vdW-DF2 and RPBE single points, 2 runs (110 atoms): 52 to 69 s each on 8 vCPUs (AMD EPYC, Intel Xeon).", "HSE06 single point, 2 runs (110 atoms): 508 to 875 s each on 8 vCPUs (Intel Xeon).", "run in the DFT code that needed more memory, 2 runs: 474 to 1,227 s each on 8 vCPUs (AMD EPYC, Intel Xeon).", "ωB97M-V single point, 2 runs (110 atoms): 610 to 794 s each on 16 vCPUs (AMD EPYC, Intel Xeon)."]}